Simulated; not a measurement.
{"series": "A molecule breaks one of a surface atom's bonds (the proton's relay: none; the surface: Si(100)-(2×1), with one H on each dimer atom; the site: 1; the bond: to *SiH (a dimer bond); the atom's end groups: F; the atom's bonds to the solid: 3)", "what_changes": "the etchant", "about": "These values are gathered from the members' own records, and the series may have further members that aren't given here. A pair of members is compared in the methods that have both. The methods disagree on it if two put it in opposite orders, each by more than any stated margin, and it's otherwise too close to tell if one is within that margin. Signs are counted likewise. A percentage is null where the mean size is within the margin. Agreement between methods doesn't show that they're right.", "quantities": [{"quantity": "the barrier from the lowest earlier minimum on the surface to the saddle, in eV", "methods_and_checks": [{"for": ["F₂"], "about": "Plane-wave PAW DFT on slabs in the DFT code, with no zero-point terms. A learned potential proposed the structures, r²SCAN+rVV10 converged them, and any other method is a single point on those. Where 17 saddles from the same search were set against experiments, mostly for small molecules on silicon and metals, r²SCAN+rVV10's energy from the gas was off by 0.38 eV on average (70% of their mean size), and too low in 16. Against seven measured activation energies of eliminations from silanes, halodisilanes and germanes in the gas, r²SCAN+rVV10 with zero-point terms was off by 0.18 eV on average (8%), and missed our mark on the changes between like reactions (0.28 eV off, or about 100% of their mean size). On those molecules ωB97M-V (7%) and CCSD(T) (5%) met our marks. The highest step of one atom's removal didn't predict the measured activation energies of eight whole etches of Si and SiO₂, and missed our mark. Three of those, all by halogens or their atoms, had a stage for which no path to a stable product was found, and the other five were off by 0.8 eV on average (about 80%). RPBE has no dispersion term, so can put a state that dispersion binds, as it does a large adsorbed molecule, far too high. The methods' agreement is therefore also counted without it."}, {"for": ["HCl", "HF", "H₂O", "H₂O₂"], "about": "Plane-wave PAW DFT on slabs in the DFT code, with no zero-point terms. A learned potential proposed the structures, r²SCAN+rVV10 converged them, and any other method is a single point on those. Where 17 saddles from the same search were set against experiments, mostly for small molecules on silicon and metals, r²SCAN+rVV10's energy from the gas was off by 0.38 eV on average (70% of their mean size), and too low in 16. Against seven measured activation energies of eliminations from silanes, halodisilanes and germanes in the gas, r²SCAN+rVV10 with zero-point terms was off by 0.18 eV on average (8%), and missed our mark on the changes between like reactions (0.28 eV off, or about 100% of their mean size). On those molecules ωB97M-V (7%) and CCSD(T) (5%) met our marks. The highest step of one atom's removal didn't predict the measured activation energies of eight whole etches of Si and SiO₂, and missed our mark. Three of those, all by halogens or their atoms, had a stage for which no path to a stable product was found, and the other five were off by 0.8 eV on average (about 80%). RPBE has no dispersion term, so can put a state that dispersion binds, as it does a large adsorbed molecule, far too high. The methods' agreement is therefore also counted without it. A value “on a cluster” is a hybrid's on the slab, corrected to the named method on a cluster that is cut from it, and so isn't independent of that hybrid's."}], "members": [{"member": "F₂", "note": "No path was found. A search for the etchant's first reaction there has a record of its own. In r²SCAN+rVV10 a rough line to a product, with no converged saddle, rose by 0.19 eV."}, {"member": "HCl", "note": "Its own record lists a doubt.", "r²SCAN+rVV10": 1.33, "CCSD(T) on a cluster": 1.63, "HSE06-D3(BJ)": 1.47, "rev-vdW-DF2": 1.24, "RPBE": 1.52, "ωB97M-V": 1.57}, {"member": "HF", "note": "Its own record lists a doubt.", "r²SCAN+rVV10": 1.46, "CCSD(T) on a cluster": 1.74, "HSE06-D3(BJ)": 1.55, "rev-vdW-DF2": 1.4, "RPBE": 1.48, "ωB97M-V": 1.61}, {"member": "H₂O", "note": "Its own record lists a doubt.", "r²SCAN+rVV10": 1.15, "CCSD(T) on a cluster": 1.34, "HSE06-D3(BJ)": 1.15, "rev-vdW-DF2": 1.11, "RPBE": 1.25, "ωB97M-V": 1.23}, {"member": "H₂O₂", "note": "Other bonds changed too, so its value isn't this step's."}], "agreement": {"margin": 0.03, "all methods but CCSD(T) on a cluster and RPBE": {"on_each_member's_sign": {"agree": 3, "disagree": 0}, "on_each_pair's_order": {"agree": 3, "disagree": 0}}, "all methods": {"on_each_member's_sign": {"agree": 3, "disagree": 0}, "on_each_pair's_order": {"agree": 2, "disagree": 1}}, "HSE06-D3(BJ) against r²SCAN+rVV10": {"on_each_member's_sign": {"agree": 3, "disagree": 0}, "on_each_pair's_order": {"agree": 3, "disagree": 0}, "mean_difference": 0.0767, "mean_absolute_difference_as_percent_of_the_mean_size": 5.8, "mean_absolute_difference_in_changes_between_members_as_percent_of_their_mean_size": 45.2}, "rev-vdW-DF2 against r²SCAN+rVV10": {"on_each_member's_sign": {"agree": 3, "disagree": 0}, "on_each_pair's_order": {"agree": 3, "disagree": 0}, "mean_difference": -0.0633, "mean_absolute_difference_as_percent_of_the_mean_size": 4.8, "mean_absolute_difference_in_changes_between_members_as_percent_of_their_mean_size": 16.1}, "ωB97M-V against r²SCAN+rVV10": {"on_each_member's_sign": {"agree": 3, "disagree": 0}, "on_each_pair's_order": {"agree": 3, "disagree": 0}, "mean_difference": 0.157, "mean_absolute_difference_as_percent_of_the_mean_size": 11.9, "mean_absolute_difference_in_changes_between_members_as_percent_of_their_mean_size": 51.6}, "CCSD(T) on a cluster against r²SCAN+rVV10": {"on_each_member's_sign": {"agree": 3, "disagree": 0}, "on_each_pair's_order": {"agree": 3, "disagree": 0}, "mean_difference": 0.257, "mean_absolute_difference_as_percent_of_the_mean_size": 19.5, "mean_absolute_difference_in_changes_between_members_as_percent_of_their_mean_size": 35.5}, "RPBE against r²SCAN+rVV10": {"on_each_member's_sign": {"agree": 3, "disagree": 0}, "on_each_pair's_order": {"agree": 2, "disagree": 1}, "mean_difference": 0.103, "mean_absolute_difference_as_percent_of_the_mean_size": 7.9, "mean_absolute_difference_in_changes_between_members_as_percent_of_their_mean_size": 54.8}}}, {"quantity": "the largest rise on the whole way from the reactants to the products, any desorption included, in eV", "methods_and_checks": [{"for": ["F₂"], "about": "Plane-wave PAW DFT on slabs in the DFT code, with no zero-point terms. A learned potential proposed the structures, r²SCAN+rVV10 converged them, and any other method is a single point on those. Where 17 saddles from the same search were set against experiments, mostly for small molecules on silicon and metals, r²SCAN+rVV10's energy from the gas was off by 0.38 eV on average (70% of their mean size), and too low in 16. Against seven measured activation energies of eliminations from silanes, halodisilanes and germanes in the gas, r²SCAN+rVV10 with zero-point terms was off by 0.18 eV on average (8%), and missed our mark on the changes between like reactions (0.28 eV off, or about 100% of their mean size). On those molecules ωB97M-V (7%) and CCSD(T) (5%) met our marks. The highest step of one atom's removal didn't predict the measured activation energies of eight whole etches of Si and SiO₂, and missed our mark. Three of those, all by halogens or their atoms, had a stage for which no path to a stable product was found, and the other five were off by 0.8 eV on average (about 80%). RPBE has no dispersion term, so can put a state that dispersion binds, as it does a large adsorbed molecule, far too high. The methods' agreement is therefore also counted without it."}, {"for": ["HCl", "HF", "H₂O", "H₂O₂"], "about": "Plane-wave PAW DFT on slabs in the DFT code, with no zero-point terms. A learned potential proposed the structures, r²SCAN+rVV10 converged them, and any other method is a single point on those. Where 17 saddles from the same search were set against experiments, mostly for small molecules on silicon and metals, r²SCAN+rVV10's energy from the gas was off by 0.38 eV on average (70% of their mean size), and too low in 16. Against seven measured activation energies of eliminations from silanes, halodisilanes and germanes in the gas, r²SCAN+rVV10 with zero-point terms was off by 0.18 eV on average (8%), and missed our mark on the changes between like reactions (0.28 eV off, or about 100% of their mean size). On those molecules ωB97M-V (7%) and CCSD(T) (5%) met our marks. The highest step of one atom's removal didn't predict the measured activation energies of eight whole etches of Si and SiO₂, and missed our mark. Three of those, all by halogens or their atoms, had a stage for which no path to a stable product was found, and the other five were off by 0.8 eV on average (about 80%). RPBE has no dispersion term, so can put a state that dispersion binds, as it does a large adsorbed molecule, far too high. The methods' agreement is therefore also counted without it. A value “on a cluster” is a hybrid's on the slab, corrected to the named method on a cluster that is cut from it, and so isn't independent of that hybrid's."}], "members": [{"member": "F₂", "note": "No path was found. A search for the etchant's first reaction there has a record of its own. In r²SCAN+rVV10 a rough line to a product, with no converged saddle, rose by 0.19 eV, before any desorption."}, {"member": "HCl", "note": "Its own record lists a doubt.", "r²SCAN+rVV10": 1.33, "CCSD(T) on a cluster": 1.63, "HSE06-D3(BJ)": 1.47, "rev-vdW-DF2": 1.24, "RPBE": 1.55, "ωB97M-V": 1.57}, {"member": "HF", "note": "Its own record lists a doubt.", "r²SCAN+rVV10": 1.46, "CCSD(T) on a cluster": 1.74, "HSE06-D3(BJ)": 1.55, "rev-vdW-DF2": 1.4, "RPBE": 1.48, "ωB97M-V": 1.61}, {"member": "H₂O", "note": "Its own record lists a doubt.", "r²SCAN+rVV10": 1.15, "CCSD(T) on a cluster": 1.34, "HSE06-D3(BJ)": 1.15, "rev-vdW-DF2": 1.11, "RPBE": 1.3, "ωB97M-V": 1.23}, {"member": "H₂O₂", "note": "Other bonds changed too, so its value isn't this step's."}], "agreement": {"margin": 0.03, "all methods but CCSD(T) on a cluster and RPBE": {"on_each_member's_sign": {"agree": 3, "disagree": 0}, "on_each_pair's_order": {"agree": 3, "disagree": 0}}, "all methods": {"on_each_member's_sign": {"agree": 3, "disagree": 0}, "on_each_pair's_order": {"agree": 2, "disagree": 1}}, "HSE06-D3(BJ) against r²SCAN+rVV10": {"on_each_member's_sign": {"agree": 3, "disagree": 0}, "on_each_pair's_order": {"agree": 3, "disagree": 0}, "mean_difference": 0.0767, "mean_absolute_difference_as_percent_of_the_mean_size": 5.8, "mean_absolute_difference_in_changes_between_members_as_percent_of_their_mean_size": 45.2}, "rev-vdW-DF2 against r²SCAN+rVV10": {"on_each_member's_sign": {"agree": 3, "disagree": 0}, "on_each_pair's_order": {"agree": 3, "disagree": 0}, "mean_difference": -0.0633, "mean_absolute_difference_as_percent_of_the_mean_size": 4.8, "mean_absolute_difference_in_changes_between_members_as_percent_of_their_mean_size": 16.1}, "ωB97M-V against r²SCAN+rVV10": {"on_each_member's_sign": {"agree": 3, "disagree": 0}, "on_each_pair's_order": {"agree": 3, "disagree": 0}, "mean_difference": 0.157, "mean_absolute_difference_as_percent_of_the_mean_size": 11.9, "mean_absolute_difference_in_changes_between_members_as_percent_of_their_mean_size": 51.6}, "CCSD(T) on a cluster against r²SCAN+rVV10": {"on_each_member's_sign": {"agree": 3, "disagree": 0}, "on_each_pair's_order": {"agree": 3, "disagree": 0}, "mean_difference": 0.257, "mean_absolute_difference_as_percent_of_the_mean_size": 19.5, "mean_absolute_difference_in_changes_between_members_as_percent_of_their_mean_size": 35.5}, "RPBE against r²SCAN+rVV10": {"on_each_member's_sign": {"agree": 3, "disagree": 0}, "on_each_pair's_order": {"agree": 2, "disagree": 1}, "mean_difference": 0.13, "mean_absolute_difference_as_percent_of_the_mean_size": 9.9, "mean_absolute_difference_in_changes_between_members_as_percent_of_their_mean_size": 64.5}}}, {"quantity": "the saddle's energy from the gas, in eV", "methods_and_checks": [{"for": ["F₂"], "about": "Plane-wave PAW DFT on slabs in the DFT code, with no zero-point terms. A learned potential proposed the structures, r²SCAN+rVV10 converged them, and any other method is a single point on those. Where 17 saddles from the same search were set against experiments, mostly for small molecules on silicon and metals, r²SCAN+rVV10's energy from the gas was off by 0.38 eV on average (70% of their mean size), and too low in 16. Against seven measured activation energies of eliminations from silanes, halodisilanes and germanes in the gas, r²SCAN+rVV10 with zero-point terms was off by 0.18 eV on average (8%), and missed our mark on the changes between like reactions (0.28 eV off, or about 100% of their mean size). On those molecules ωB97M-V (7%) and CCSD(T) (5%) met our marks. The highest step of one atom's removal didn't predict the measured activation energies of eight whole etches of Si and SiO₂, and missed our mark. Three of those, all by halogens or their atoms, had a stage for which no path to a stable product was found, and the other five were off by 0.8 eV on average (about 80%). RPBE has no dispersion term, so can put a state that dispersion binds, as it does a large adsorbed molecule, far too high. The methods' agreement is therefore also counted without it."}, {"for": ["HCl", "HF", "H₂O", "H₂O₂"], "about": "Plane-wave PAW DFT on slabs in the DFT code, with no zero-point terms. A learned potential proposed the structures, r²SCAN+rVV10 converged them, and any other method is a single point on those. Where 17 saddles from the same search were set against experiments, mostly for small molecules on silicon and metals, r²SCAN+rVV10's energy from the gas was off by 0.38 eV on average (70% of their mean size), and too low in 16. Against seven measured activation energies of eliminations from silanes, halodisilanes and germanes in the gas, r²SCAN+rVV10 with zero-point terms was off by 0.18 eV on average (8%), and missed our mark on the changes between like reactions (0.28 eV off, or about 100% of their mean size). On those molecules ωB97M-V (7%) and CCSD(T) (5%) met our marks. The highest step of one atom's removal didn't predict the measured activation energies of eight whole etches of Si and SiO₂, and missed our mark. Three of those, all by halogens or their atoms, had a stage for which no path to a stable product was found, and the other five were off by 0.8 eV on average (about 80%). RPBE has no dispersion term, so can put a state that dispersion binds, as it does a large adsorbed molecule, far too high. The methods' agreement is therefore also counted without it. A value “on a cluster” is a hybrid's on the slab, corrected to the named method on a cluster that is cut from it, and so isn't independent of that hybrid's."}], "members": [{"member": "F₂", "note": "No path was found. A search for the etchant's first reaction there has a record of its own. In r²SCAN+rVV10 a rough line to a product, with no converged saddle, had its top at +0.10 eV."}, {"member": "HCl", "note": "Its own record lists a doubt.", "r²SCAN+rVV10": 1.1, "CCSD(T) on a cluster": 1.4, "HSE06-D3(BJ)": 1.22, "rev-vdW-DF2": 1.03, "RPBE": 1.55, "ωB97M-V": 1.33}, {"member": "HF", "note": "Its own record lists a doubt.", "r²SCAN+rVV10": 1.08, "CCSD(T) on a cluster": 1.39, "HSE06-D3(BJ)": 1.22, "rev-vdW-DF2": 1.06, "RPBE": 1.42, "ωB97M-V": 1.23}, {"member": "H₂O", "note": "Its own record lists a doubt.", "r²SCAN+rVV10": 0.8, "CCSD(T) on a cluster": 0.98, "HSE06-D3(BJ)": 0.85, "rev-vdW-DF2": 0.81, "RPBE": 1.3, "ωB97M-V": 0.86}, {"member": "H₂O₂", "note": "Other bonds changed too, so its value isn't this step's."}], "agreement": {"margin": 0.03, "all methods but CCSD(T) on a cluster and RPBE": {"on_each_member's_sign": {"agree": 3, "disagree": 0}, "on_each_pair's_order": {"agree": 2, "disagree": 0, "too_close_to_tell": 1}}, "all methods": {"on_each_member's_sign": {"agree": 3, "disagree": 0}, "on_each_pair's_order": {"agree": 2, "disagree": 0, "too_close_to_tell": 1}}, "HSE06-D3(BJ) against r²SCAN+rVV10": {"on_each_member's_sign": {"agree": 3, "disagree": 0}, "on_each_pair's_order": {"agree": 2, "disagree": 0, "too_close_to_tell": 1}, "mean_difference": 0.103, "mean_absolute_difference_as_percent_of_the_mean_size": 10.4, "mean_absolute_difference_in_changes_between_members_as_percent_of_their_mean_size": 30.0}, "rev-vdW-DF2 against r²SCAN+rVV10": {"on_each_member's_sign": {"agree": 3, "disagree": 0}, "on_each_pair's_order": {"agree": 2, "disagree": 0, "too_close_to_tell": 1}, "mean_difference": -0.0267, "mean_absolute_difference_as_percent_of_the_mean_size": 3.4, "mean_absolute_difference_in_changes_between_members_as_percent_of_their_mean_size": 26.7}, "ωB97M-V against r²SCAN+rVV10": {"on_each_member's_sign": {"agree": 3, "disagree": 0}, "on_each_pair's_order": {"agree": 2, "disagree": 0, "too_close_to_tell": 1}, "mean_difference": 0.147, "mean_absolute_difference_as_percent_of_the_mean_size": 14.8, "mean_absolute_difference_in_changes_between_members_as_percent_of_their_mean_size": 56.7}, "CCSD(T) on a cluster against r²SCAN+rVV10": {"on_each_member's_sign": {"agree": 3, "disagree": 0}, "on_each_pair's_order": {"agree": 2, "disagree": 0, "too_close_to_tell": 1}, "mean_difference": 0.263, "mean_absolute_difference_as_percent_of_the_mean_size": 26.5, "mean_absolute_difference_in_changes_between_members_as_percent_of_their_mean_size": 43.3}, "RPBE against r²SCAN+rVV10": {"on_each_member's_sign": {"agree": 3, "disagree": 0}, "on_each_pair's_order": {"agree": 2, "disagree": 0, "too_close_to_tell": 1}, "mean_difference": 0.43, "mean_absolute_difference_as_percent_of_the_mean_size": 43.3, "mean_absolute_difference_in_changes_between_members_as_percent_of_their_mean_size": 53.3}}}, {"quantity": "the reaction energy, in eV", "methods_and_checks": [{"for": ["F₂"], "about": "Plane-wave PAW DFT on slabs in the DFT code, with no zero-point terms. A learned potential proposed the structures, r²SCAN+rVV10 converged them, and any other method is a single point on those. Where 17 saddles from the same search were set against experiments, mostly for small molecules on silicon and metals, r²SCAN+rVV10's energy from the gas was off by 0.38 eV on average (70% of their mean size), and too low in 16. Against seven measured activation energies of eliminations from silanes, halodisilanes and germanes in the gas, r²SCAN+rVV10 with zero-point terms was off by 0.18 eV on average (8%), and missed our mark on the changes between like reactions (0.28 eV off, or about 100% of their mean size). On those molecules ωB97M-V (7%) and CCSD(T) (5%) met our marks. The highest step of one atom's removal didn't predict the measured activation energies of eight whole etches of Si and SiO₂, and missed our mark. Three of those, all by halogens or their atoms, had a stage for which no path to a stable product was found, and the other five were off by 0.8 eV on average (about 80%). RPBE has no dispersion term, so can put a state that dispersion binds, as it does a large adsorbed molecule, far too high. The methods' agreement is therefore also counted without it."}, {"for": ["HCl", "HF", "H₂O", "H₂O₂"], "about": "Plane-wave PAW DFT on slabs in the DFT code, with no zero-point terms. A learned potential proposed the structures, r²SCAN+rVV10 converged them, and any other method is a single point on those. Where 17 saddles from the same search were set against experiments, mostly for small molecules on silicon and metals, r²SCAN+rVV10's energy from the gas was off by 0.38 eV on average (70% of their mean size), and too low in 16. Against seven measured activation energies of eliminations from silanes, halodisilanes and germanes in the gas, r²SCAN+rVV10 with zero-point terms was off by 0.18 eV on average (8%), and missed our mark on the changes between like reactions (0.28 eV off, or about 100% of their mean size). On those molecules ωB97M-V (7%) and CCSD(T) (5%) met our marks. The highest step of one atom's removal didn't predict the measured activation energies of eight whole etches of Si and SiO₂, and missed our mark. Three of those, all by halogens or their atoms, had a stage for which no path to a stable product was found, and the other five were off by 0.8 eV on average (about 80%). RPBE has no dispersion term, so can put a state that dispersion binds, as it does a large adsorbed molecule, far too high. The methods' agreement is therefore also counted without it. A value “on a cluster” is a hybrid's on the slab, corrected to the named method on a cluster that is cut from it, and so isn't independent of that hybrid's."}], "members": [{"member": "F₂", "note": "Its own record lists a doubt. A search for the etchant's first reaction there has a record of its own. It's to the lowest product found. The first search's product gives -8.21 eV in r²SCAN+rVV10.", "r²SCAN+rVV10": -8.27, "HSE06-D3(BJ)": -8.05, "rev-vdW-DF2": -7.84, "RPBE": -7.16, "ωB97M-V": -8.4}, {"member": "HCl", "note": "Its own record lists a doubt.", "r²SCAN+rVV10": -1.12, "CCSD(T) on a cluster": -1.14, "HSE06-D3(BJ)": -1.06, "rev-vdW-DF2": -1.02, "RPBE": -0.44, "ωB97M-V": -1.22}, {"member": "HF", "note": "Its own record lists a doubt.", "r²SCAN+rVV10": -1.59, "CCSD(T) on a cluster": -1.57, "HSE06-D3(BJ)": -1.38, "rev-vdW-DF2": -1.43, "RPBE": -0.97, "ωB97M-V": -1.64}, {"member": "H₂O", "note": "Its own record lists a doubt.", "r²SCAN+rVV10": -1.15, "CCSD(T) on a cluster": -1.17, "HSE06-D3(BJ)": -0.99, "rev-vdW-DF2": -1.01, "RPBE": -0.46, "ωB97M-V": -1.23}, {"member": "H₂O₂", "note": "Its own record lists a doubt. It's to the lowest product found. The path's own is -5.34 eV in r²SCAN+rVV10.", "r²SCAN+rVV10": -5.61, "CCSD(T) on a cluster": -5.65, "HSE06-D3(BJ)": -5.42, "rev-vdW-DF2": -5.24, "RPBE": -4.5, "ωB97M-V on a cluster": -5.65}], "agreement": {"margin": 0.03, "all methods but RPBE and CCSD(T) on a cluster and ωB97M-V on a cluster": {"on_each_member's_sign": {"agree": 5, "disagree": 0}, "on_each_pair's_order": {"agree": 9, "disagree": 0, "too_close_to_tell": 1}}, "all methods": {"on_each_member's_sign": {"agree": 5, "disagree": 0}, "on_each_pair's_order": {"agree": 9, "disagree": 0, "too_close_to_tell": 1}}, "HSE06-D3(BJ) against r²SCAN+rVV10": {"on_each_member's_sign": {"agree": 5, "disagree": 0}, "on_each_pair's_order": {"agree": 9, "disagree": 0, "too_close_to_tell": 1}, "mean_difference": 0.168, "mean_absolute_difference_as_percent_of_the_mean_size": 4.7, "mean_absolute_difference_in_changes_between_members_as_percent_of_their_mean_size": 2.0}, "rev-vdW-DF2 against r²SCAN+rVV10": {"on_each_member's_sign": {"agree": 5, "disagree": 0}, "on_each_pair's_order": {"agree": 9, "disagree": 0, "too_close_to_tell": 1}, "mean_absolute_difference_as_percent_of_the_mean_size": 6.8, "mean_absolute_difference_in_changes_between_members_as_percent_of_their_mean_size": 4.7}, "ωB97M-V against r²SCAN+rVV10": {"on_each_member's_sign": {"agree": 4, "disagree": 0}, "on_each_pair's_order": {"agree": 5, "disagree": 0, "too_close_to_tell": 1}, "mean_difference": -0.09, "mean_absolute_difference_as_percent_of_the_mean_size": 3.0, "mean_absolute_difference_in_changes_between_members_as_percent_of_their_mean_size": 1.2}, "RPBE against r²SCAN+rVV10": {"on_each_member's_sign": {"agree": 5, "disagree": 0}, "on_each_pair's_order": {"agree": 9, "disagree": 0, "too_close_to_tell": 1}, "mean_difference": 0.842, "mean_absolute_difference_as_percent_of_the_mean_size": 23.7, "mean_absolute_difference_in_changes_between_members_as_percent_of_their_mean_size": 7.5}, "CCSD(T) on a cluster against r²SCAN+rVV10": {"on_each_member's_sign": {"agree": 4, "disagree": 0}, "on_each_pair's_order": {"agree": 5, "disagree": 0, "too_close_to_tell": 1}, "mean_difference": -0.015, "mean_absolute_difference_as_percent_of_the_mean_size": 1.1, "mean_absolute_difference_in_changes_between_members_as_percent_of_their_mean_size": 1.3}}}, {"quantity": "the adsorption energy, in eV", "methods_and_checks": ["Plane-wave PAW DFT on slabs in the DFT code, with no zero-point terms. A learned potential proposed the structures, r²SCAN+rVV10 converged them, and any other method is a single point on those. Where 17 saddles from the same search were set against experiments, mostly for small molecules on silicon and metals, r²SCAN+rVV10's energy from the gas was off by 0.38 eV on average (70% of their mean size), and too low in 16. Against seven measured activation energies of eliminations from silanes, halodisilanes and germanes in the gas, r²SCAN+rVV10 with zero-point terms was off by 0.18 eV on average (8%), and missed our mark on the changes between like reactions (0.28 eV off, or about 100% of their mean size). On those molecules ωB97M-V (7%) and CCSD(T) (5%) met our marks. The highest step of one atom's removal didn't predict the measured activation energies of eight whole etches of Si and SiO₂, and missed our mark. Three of those, all by halogens or their atoms, had a stage for which no path to a stable product was found, and the other five were off by 0.8 eV on average (about 80%). RPBE has no dispersion term, so can put a state that dispersion binds, as it does a large adsorbed molecule, far too high. The methods' agreement is therefore also counted without it. A value “on a cluster” is a hybrid's on the slab, corrected to the named method on a cluster that is cut from it, and so isn't independent of that hybrid's."], "members": [{"member": "HCl", "note": "Its own record lists a doubt.", "rev-vdW-DF2": -0.22, "RPBE": 0.03}, {"member": "HF", "note": "Its own record lists a doubt.", "r²SCAN+rVV10": -0.39, "CCSD(T) on a cluster": -0.35, "HSE06-D3(BJ)": -0.33, "rev-vdW-DF2": -0.34, "RPBE": -0.07, "ωB97M-V": -0.38}, {"member": "H₂O", "note": "Its own record lists a doubt.", "r²SCAN+rVV10": -0.35, "CCSD(T) on a cluster": -0.35, "HSE06-D3(BJ)": -0.31, "rev-vdW-DF2": -0.3, "RPBE": 0.06, "ωB97M-V": -0.37}, {"member": "H₂O₂", "note": "Its own record lists a doubt.", "r²SCAN+rVV10": -0.41, "CCSD(T) on a cluster": -0.36, "HSE06-D3(BJ)": -0.35, "rev-vdW-DF2": -0.35, "RPBE": 0.1, "ωB97M-V on a cluster": -0.37}]}]}